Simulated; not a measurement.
{"formula": "TlHgScF6", "space_group": "P312", "property": "orbital make-up of the electronic states", "method": {"name": "r²SCAN, with Löwdin's projections of the states", "program": "our DFT code", "known_error": "In our tests on 61 crystals, our DFT code and VASP agreed within 0.05 eV on a centre and 1 point on a share nine times in ten, but another choice of orbitals often changes a share by 10 to 60% of itself, and typically moves a centre by 0.1 eV, or by 0.3 for an early metal's d and 0.7 for a metal's p."}, "notes": ["Our DFT code projects the states on free atoms' orbitals, made orthogonal by Löwdin's method, and our own script averages over energy, so counts and shares are approximate.", "A shell's centre is the mean energy of the middle 80% of its filled states, over all its element's atoms, and its marks are the means around their 10% and 90% points. Its count includes its share of the bonds, so a formally empty shell has one too.", "What a shell has below the lowest energy that is counted, as in the 2s bands of N, O and F, is left out, so its count can be short.", "Energies are from the valence-band top, and states are counted down to −12 eV, or −17 for Tl 6s and Hg 5d. A shell may have gaps between its marks, so its centre is a mean and needn't be a level. Weight in a distant band can pull a mark far out, and the centre too.", "The shares of the highest filled and the lowest empty state are means over any states that are degenerate with them. Those within 0.3 eV can differ, since a flatter band nearby can outweigh that state.", "The d shell of Sc is wide enough to take in part of the neighbours' states, so its weight in the filled states can be too high.", "These states are calculated without spin–orbit coupling, which would split Hg 5d and Tl 6p.", "The remaining notes are on the crystal's structure and ground state.", "The gap of a halide in r²SCAN is typically 25 to 35% too narrow, by our tests."], "caution": "Some of these results are doubtful; see the notes after them.", "structure": {"cell": {"a": 5.926, "c": 5.546}, "sites": [["Tl", "1a", 0, 0, 0], ["Hg", "1d", "1/3", "2/3", 0.5], ["Sc", "1f", "2/3", "1/3", 0.5], ["F", "6l", 0.3968, 0.0354, 0.2977]], "relaxed_in": "r²SCAN", "starting_structure": "a calculated one from the Alexandria database"}, "values": {"filled_shells": {"Tl 6s": {"electrons_per_atom": 1.9, "centre_eV": -1.43, "lower_mark_eV": -4.0, "upper_mark_eV": -0.2}, "Tl 6p": {"electrons_per_atom": 0.3, "centre_eV": -2.94, "lower_mark_eV": -4.4, "upper_mark_eV": -1.8}, "Hg 5d": {"electrons_per_atom": 9.9, "centre_eV": -4.23, "lower_mark_eV": -5.3, "upper_mark_eV": -1.4}, "Sc 3d": {"electrons_per_atom": 1.0, "centre_eV": -3.39, "lower_mark_eV": -4.9, "upper_mark_eV": -2.1}, "F 2p": {"electrons_per_atom": 5.6, "centre_eV": -2.76, "lower_mark_eV": -4.5, "upper_mark_eV": -1.5}}, "shares_within_0.3_eV_of_the_valence_band_top_percent": {"Tl 6s": 53, "F 2p": 40, "Hg 5d": 4, "Sc 3d": 1, "the rest": 2}, "shares_within_0.3_eV_of_the_conduction_band_bottom_percent": {"F 2p": 16, "Tl 6p": 11, "Sc 3d": 3, "Tl 6s": 2, "the rest": 68}, "shares_of_the_highest_filled_state_percent": {"Tl 6s": 48, "F 2p": 44, "Hg 5d": 6, "Sc 3d": 1, "the rest": 1}, "shares_of_the_lowest_empty_state_percent": {"Tl 6p": 17, "F 2p": 14, "Sc 3d": 3, "the rest": 66}}, "ground_state": {"method": "r²SCAN", "program": "our DFT code", "energy_above_hull_meV_per_atom": 62, "magnetic_order": "none"}, "notes_on_the_results": {"notes": ["The rest of the states lies in shells that aren't named, such as most elements' outer s, or in no orbital, as between the atoms. At the conduction-band bottom it is so large that the named shells are a poor description. Most metals' empty p shells aren't projected on, so their neighbours' counts and shares take in part of that weight."]}, "run_times": {"this_property": ["Our DFT code, r²SCAN single point with density of states (9 atoms, 5×5×5 k-mesh, 1,210-point k-mesh for the density of states): 17 s on 16 vCPUs (Intel Xeon)."]}}